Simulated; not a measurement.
{"formula": "Li2SO4·H2O", "space_group": "P2_1", "property": "band gap under pressure", "method": {"name": "r²SCAN, from cells of slightly less and more volume with the shape and atoms relaxed, at 0 K", "program": "dft", "known_error": "In our tests of r²SCAN on nine mostly stiff crystals without moments, the gap's dE/d ln V was on average 1.0 eV from the measured one and its dE/dP 7 meV per GPa, though a soft crystal's error per GPa can be many times that."}, "notes": ["The remaining notes are on the crystal's structure and ground state.", "The gap in r²SCAN is typically 20 to 30% too narrow, by our tests."], "structure": {"cell": {"a": 5.457, "b": 4.822, "c": 8.134, "beta": 107.04}, "sites": [["Li", "2a", 0.0593, 0, 0.3953], ["Li", "2a", 0.1958, 0.51, 0.0067], ["H", "2a", 0.4714, 0.8897, 0.3152], ["H", "2a", 0.4926, 0.633, 0.5489], ["S", "2a", 0.2088, 0.0125, 0.7918], ["O", "2a", 0.0649, 0.1243, 0.6209], ["O", "2a", 0.1025, 0.1336, 0.9241], ["O", "2a", 0.1759, 0.707, 0.7899], ["O", "2a", 0.4136, 0.9631, 0.4088], ["O", "2a", 0.481, 0.0868, 0.8289]], "relaxed_in": "r²SCAN", "starting_structure": "a measured one from the Crystallography Open Database"}, "values": {"gap_slope_with_pressure_meV_per_GPa": 152, "gap_slope_with_log_volume_eV": -4.61, "least_direct_gap_slope_with_log_volume_eV": -4.71, "hydrostatic_bulk_modulus_GPa": 30.2}, "measured": ["Measured: bulk modulus 31.3 GPa (single crystal, 298 K, Reuss value from measured single-crystal elastic constants).", "Measured: bulk modulus 25.4 GPa (single crystal, 298 K, Reuss value from measured single-crystal elastic constants)."], "ground_state": {"method": "r²SCAN", "program": "dft", "energy_above_hull_meV_per_atom": 0, "band_gap_eV": 6.48, "magnetic_order": "none"}, "notes_on_the_results": {"notes": ["With 2% less and more volume (steps of 0.02 in ln V), and the shape and atoms relaxed, the pressure changes by +0.59 and −0.62 GPa, which is a bulk modulus of 30.2 GPa. Each 1% of volume changes a by 0.33%, b by 0.38% and c by 0.31%, and the angles too.", "The r²SCAN gap changes by +88 meV when squeezed and by −96 meV when stretched, so dE/d ln V is −4.61 eV and dE/dP is 152.4 meV per GPa.", "The least direct gap changes by +92 meV when squeezed and by −96 meV when stretched, so its dE/d ln V is −4.71 eV and its dE/dP is 155.6 meV per GPa."]}, "run_times": {"this_property": ["r²SCAN relaxation in a fixed cell, 9 runs (20 atoms, 192 k-points): from 14 s (3 steps) to 34 s (6 steps) on 16 vCPUs (AMD EPYC), summing to 3.9 min.", "r²SCAN single point with band energies, 3 runs (20 atoms, 48 k-points): from 6 s (bands at 68 k-points) to 11 s (bands at 69 k-points) on 16 vCPUs (AMD EPYC), summing to 27 s.", "Together these used 69 vCPU-minutes."]}}